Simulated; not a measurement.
{"formula": "SrAu2Sn2", "space_group": "I4/mmm", "property": "electric field gradients and quadrupole couplings", "method": {"name": "r²SCAN", "program": "dft", "known_error": "These runs use's own PAW data, which differ from the ground state's."}, "notes": ["The gradients are for atoms at rest. Vzz is the tensor's principal value of largest size. A coupling is the size of eQVzz/h, for the isotope's tabulated quadrupole moment Q (Stone, IAEA, INDC(NDS)-0833, 2021).", "Spin–orbit coupling is left out, which can move the gradients at and beside Au and Sn. In our tests it moved some heavy elements' by next to nothing, and Bi's in Bi₂Se₃ by over half."], "caution": "Some of these results are doubtful; see the notes after them.", "structure": {"cell": {"a": 4.813, "c": 11.045}, "sites": [["Sr", "2a", 0, 0, 0], ["Au", "4d", 0, 0.5, 0.25], ["Sn", "4e", 0, 0, 0.3711]], "relaxed_in": "r²SCAN", "starting_structure": "a calculated one from the Open Quantum Materials Database"}, "values": {"sites": {"Sr": {"Vzz_1e21_V_per_m2": -0.47, "asymmetry": 0.0, "isotope": "87Sr", "quadrupole_coupling_size_MHz": 3.47, "highest_NQR_line_MHz": 0.578}, "Au": {"Vzz_1e21_V_per_m2": -5.99, "asymmetry": 0.0, "Vzz_axis": "along c", "isotope": "197Au", "quadrupole_coupling_size_MHz": 79.2, "highest_NQR_line_MHz": 39.6}, "Sn": {"Vzz_1e21_V_per_m2": 6.23, "asymmetry": 0.0}}}, "ground_state": {"method": "r²SCAN", "program": "dft", "energy_above_hull_meV_per_atom": 40, "magnetic_order": "none"}, "notes_on_the_results": {"notes": ["At Au, a coarser mesh of k-points changes the gradient by 6%.", "By Löwdin's projections in the DFT code, Au's d orbitals hold 9.67 electrons, and dxy + dx²−y² − (dxz + dyz)/2 − dz² is 0.00, with z along the axis of Vzz. These counts move charge from anions to cations, so they compare only between sites with like neighbours, and to about 0.03 electron. A positive imbalance makes Vzz more positive, but uneven p orbitals, which aren't counted, often outweigh it.", "The gradient at Au is less sure than the known error says. Those of linear gold(I) were 11 to 38% too small, and those of square-planar gold(III) up to 1.9 mm/s off, most of all where the measured one is near zero.", "At Sr and Sn, a coarser mesh of k-points may change the gradient by up to a quarter, or by 0.04 × 10²¹ V/m² where it is small.", "The remaining notes are on the crystal's structure and ground state.", "The crystal lies 40 meV per atom above another structure of this formula, one from the Materials Project in space group P4/nmm."]}, "run_times": {"this_property": ["r²SCAN single point with electric field gradients (5 atoms, 3,200 k-points): 94 s on 4 vCPUs (Intel Xeon).", "r²SCAN single point with electric field gradients on a coarser k-mesh as a check (5 atoms, 1,600 k-points): 46 s on 4 vCPUs (Intel Xeon).", "r²SCAN single point (5 atoms, 864 k-points): 15 s on 4 vCPUs (AMD EPYC).", "Together these used 10 vCPU-minutes."]}}